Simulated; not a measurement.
{"what": "the O 1s and Si 2p XPS lines at a defect", "defect": "a dangling bond on Si, backed by two Si and one O", "passivant": "OH", "place": "0.4 Å into the Si from interface 4, the lower (001) face of Si under SiO₂", "stack": "La-doped HfO₂/SiO₂ on Si(001)", "series": ["XPS lines: one dangling bond's passivants (at H117, a dangling bond on Si, backed by two Si and one O) in a stack of La-doped HfO₂/SiO₂ on Si(001), by the passivant"], "model": "The clean cell has 287 atoms and is 10.9 × 10.9 Å in the plane. It repeats 16 Å of Si, 6 Å of amorphous SiO₂, 11 Å of amorphous HfO₂ and 6 Å of amorphous SiO₂, with no vacuum. The cell is a periodic stack of 16 Å of Si(001), at its own r²SCAN lattice in the plane, and 11 Å of amorphous HfO₂, of about 9.0 g/cm³, with 6 Å of amorphous SiO₂ between them on each side. Two La atoms (1.7×10¹⁴ cm⁻²) lie at each interface of the SiO₂ with the HfO₂, as a dipole layer. The channel's two faces have 24 Si–O and 4 Si–H bonds, and 2 Si–Si between their own atoms. The film has just enough oxygen to close every shell. The learned potentials NEP89 and PET-MAD melted the film and cooled it over about 160 ps, with restraints that kept the faces' chosen bonds, the layers and a small dipole, and kept it from crystallising. It was chosen from several such quenches for a clean gap and a weak field in the channel, in r²SCAN. r²SCAN made and undid 24 defects in it, to let it settle, and relaxed its atoms and its period. A real interface has many local structures, and this is only one model.", "method": "XPS binding energies by ΔSCF in VASP 6.6.1, with plane waves to 420 eV and PAW potentials, in the screened hybrid HSE06, the meta-GGA r²SCAN and the GGA PBEsol, each self-consistent. A binding energy is the total energy with one core electron taken from one atom, less the ground state's, with the atoms held. The valence electrons relax about the hole. The hole is spherical and has no spin, and the other core electrons are frozen, so there are no multiplets, spin–orbit splittings, satellites or widths. The structures were relaxed beforehand in our DFT code's HSE06. The runs have the one k-point (¼, ¼, ¼). The electron leaves the cell, and the hole's periodic images are removed by this study's own solution of Komsa and Pasquarello's model, with the layers' calculated optical permittivities. That leaves a lone hole at its nearest interface, with the thick layer on each side going on for ever, and with any layer of under 8.5 Å between them as it is. No layer has free carriers. The defect has the lowest form that a search found near its site, from starts that were built by rule or proposed by learned potentials. It's named as it was built, and its bonds show what it became. Only a few of the added and near atoms have a hole. Most near ones were picked for a bond to an added atom or for the largest change of their potential in our DFT code, so they aren't typical. Each charge has the spin that a search for lower electronic states found in our DFT code, and keeps it with the hole. Of the charges that stayed at the defect, those given are up to three that HSE06 has lowest as the Fermi level crosses the gap of Si, with the one at its top, and the neutral one of a bare O vacancy. None under −4 was tried, and those over +4 only for some impurities and added protons. The defect's own images are removed by that model too, with static permittivities, and its cell is lined up with the clean stack at the far atoms. The PAW files are H, Hf_sv_GW, La, O and Si_GW. VASP's warning from BRMIX comes once, as a charged cell's run starts from neutral atoms' densities, and is harmless there. Where mixing didn't settle, a run went on by direct minimisation, and any error from FEXCP is that first try's.", "known_errors": "Against measurements, this study's HSE06 values (r²SCAN's at metals) were off on average by 0.32 eV (28.4%) in 55 shifts of atoms at interfaces or defects (with the right sign in 50 of the 51 of 0.3 eV or more), 0.33 eV (12.1%) in 16 shifts between layers (with the right sign in 16 of the 16 of 0.3 eV or more) and 0.42 eV (42% of a typical shift of 1 eV) in 38 lines counted from another element's or from a metal's Fermi level. Our marks are 25% with nine right signs in ten for each of the first two groups, and 0.5 eV for the third. By those, the first misses. Without GeO₂'s values, whose miss led us to change Ge's PAW file, the first group was 0.29 eV (26.6%) off, and the first misses. 49 more measured values have no calculated one. A measured peak's assignment to a bonding is itself often inferred, and some were measured on another shell, as Ga's and Ge's 3d. Of the shifts in the first two groups, O's 12 were 0.50 eV (32.1%) off; Si's 36 were 0.20 eV (10.8%) off. As a test of the frozen core, HSE06's shifts between gas molecules were set against all-electron ΔSCF in PySCF: O 1s was, on average over 15 shifts, 0.02 eV (1%) off; Si 2p was, on average over 5 shifts, 0.26 eV (12%) too large. In r²SCAN, a cell of twice the area moved six shifts in three clean stacks by up to 0.04 eV (4% of a shift of 1 eV), and a 4 × 4 mesh of k-points by up to 0.01. A shift between two layers includes this model's interface dipole. Its error can only be judged from the band offsets, which have the functional's own error too. Over this study's defects the size checks average 0.02, 0.03 and 0.07 eV at charges 0, ±1 and ±2 (about 9, 3 and 6% of the initial-state changes), though far-reaching forms have none. At ±3 and ±4, where few have one, the correction for the defect's images averages 0.4 eV (25%). No higher charge has one, so those are the least sure. ", "notes": ["No hole was made on La, as in tests that pulled its empty 4f shell under the filled levels, and didn't converge."], "conventions": "A shift is positive where the binding energy is higher, and counts from a layer's mean line in the clean stack: O 1s from that of the amorphous SiO₂ between interfaces 1 and 2 and Si 2p from that of the Si. A mean line is that of the layer's regular inner atoms, with their mean initial state and the mean screening of up to three of them. A shift's initial-state part is that of the core's Kohn–Sham level in the ground state, and its final-state part is the rest, which comes from how the hole is screened. Each binding energy is calculated as a difference from the same line in a gas, and put on an absolute scale by the measured O 1s at 539.9 eV in H₂O (as given in Huang, J. Chem. Theory Comput., 20, 7990, 2024) and Si 2p at 107.3 eV in SiH₄ (as given in Ozaki, arXiv:1607.05544, 2016). A shift uses no measured value. The valence edge of Si is its bulk's, at the layer's middle in the clean stack, in each functional's own bands, and a crystal's includes spin–orbit coupling. Its distance from this cell's last filled level is our DFT code's, with r²SCAN's for PBEsol. A measurement from the Fermi level is higher by that level's height over the edge. An IAO charge is an atom's charge in our DFT code's intrinsic atomic orbitals, in HSE06, without the hole. Atoms keep their numbers in the clean stack. A depth counts from the plane that divides two layers, which an interface's own atoms can lie on either side of. Interface 1 is the upper (001) face of Si under SiO₂. Interface 2 is the first interface of SiO₂ with HfO₂. Interface 3 is the second interface of SiO₂ with HfO₂. Interface 4 is the lower (001) face of Si under SiO₂. Added atoms follow the last. A change is an atom's binding energy with the defect, less its own in the clean stack. Places in Å count from the defect's centre, with z across the layers.", "mean_lines_of_the_clean_stack": [{"line": "Si 2p", "layer": "Si", "inner_atoms": 64, "of_which_a_hole_counts_in_the_mean": 1, "shift_eV": "the zero", "Si 2p binding energy from the valence edge of Si, eV": {"HSE06": 99.15, "r²SCAN": 99.28, "PBEsol": 99.59}, "standard_deviation_of_their_initial_state_shifts_in_PBEsol_eV": 0.07, "slope_of_the_layer's_initial_state_shifts_along_z_in_PBEsol_eV_per_nm": 0.04, "part of the line that is screening by the other layers, in the continuum model, eV": 0.02}, {"line": "Si 2p", "layer": "amorphous SiO₂ between interfaces 1 and 2", "inner_atoms": 10, "of_which_a_hole_counts_in_the_mean": 3, "shift_eV": {"HSE06": 3.79, "r²SCAN": 3.88, "PBEsol": 3.49}, "Si 2p binding energy from the valence edge of Si, eV": {"HSE06": 102.93, "r²SCAN": 103.16, "PBEsol": 103.09}, "standard_deviation_of_their_initial_state_shifts_in_PBEsol_eV": 0.25, "slope_of_the_layer's_initial_state_shifts_along_z_in_PBEsol_eV_per_nm": 0.08, "part of the line that is screening by the other layers, in the continuum model, eV": -0.59}, {"line": "O 1s", "layer": "amorphous SiO₂ between interfaces 1 and 2", "inner_atoms": 15, "of_which_a_hole_counts_in_the_mean": 3, "shift_eV": "the zero", "O 1s binding energy from the valence edge of Si, eV": {"HSE06": 532.13, "r²SCAN": 532.43, "PBEsol": 532.57}, "standard_deviation_of_their_initial_state_shifts_in_PBEsol_eV": 0.16, "slope_of_the_layer's_initial_state_shifts_along_z_in_PBEsol_eV_per_nm": 0.08, "part of the line that is screening by the other layers, in the continuum model, eV": -0.53}, {"line": "O 1s", "layer": "amorphous HfO₂", "inner_atoms": 26, "of_which_a_hole_counts_in_the_mean": 3, "shift_eV": {"HSE06": -2.17, "r²SCAN": -2.19, "PBEsol": -2.09}, "O 1s binding energy from the valence edge of Si, eV": {"HSE06": 529.96, "r²SCAN": 530.24, "PBEsol": 530.49}, "standard_deviation_of_their_initial_state_shifts_in_PBEsol_eV": 0.27, "slope_of_the_layer's_initial_state_shifts_along_z_in_PBEsol_eV_per_nm": 0.19, "part of the line that is screening by the other layers, in the continuum model, eV": 0.0}, {"line": "Si 2p", "layer": "amorphous SiO₂ between interfaces 3 and 4", "inner_atoms": 10, "of_which_a_hole_counts_in_the_mean": 3, "shift_eV": {"HSE06": 3.65, "r²SCAN": 3.74, "PBEsol": 3.37}, "Si 2p binding energy from the valence edge of Si, eV": {"HSE06": 102.8, "r²SCAN": 103.03, "PBEsol": 102.96}, "standard_deviation_of_their_initial_state_shifts_in_PBEsol_eV": 0.31, "slope_of_the_layer's_initial_state_shifts_along_z_in_PBEsol_eV_per_nm": -0.04, "part of the line that is screening by the other layers, in the continuum model, eV": -0.53}, {"line": "O 1s", "layer": "amorphous SiO₂ between interfaces 3 and 4", "inner_atoms": 14, "of_which_a_hole_counts_in_the_mean": 3, "shift_eV": {"HSE06": -0.21, "r²SCAN": -0.22, "PBEsol": -0.2}, "O 1s binding energy from the valence edge of Si, eV": {"HSE06": 531.92, "r²SCAN": 532.21, "PBEsol": 532.37}, "standard_deviation_of_their_initial_state_shifts_in_PBEsol_eV": 0.18, "slope_of_the_layer's_initial_state_shifts_along_z_in_PBEsol_eV_per_nm": -0.04, "part of the line that is screening by the other layers, in the continuum model, eV": -0.53}], "the_same_atoms_in_the_clean_stack": [{"atom": "Si7", "place": "0.4 Å into the Si from interface 4", "bonds_angstrom": {"H117": 1.485, "O110": 1.655, "Si16": 2.367, "Si15": 2.369}, "iao_charge": 0.69, "Si 2p shift, eV": {"HSE06": 1.14, "r²SCAN": 1.18, "PBEsol": 1.02}, "parts_of_PBEsol's_shift_eV": {"initial_state": 0.43, "final_state": 0.59}}, {"atom": "O254", "place": "2.0 Å into the amorphous SiO₂ from interface 3", "bonds_angstrom": {"Si162": 1.627, "Si183": 1.638}, "bond_angles_degrees": [144], "iao_charge": -0.91, "O 1s shift, eV": {"HSE06": -0.08, "r²SCAN": -0.08, "PBEsol": -0.07}, "parts_of_PBEsol's_shift_eV": {"initial_state": -0.09, "final_state": 0.02}}], "with_the_defect": [{"charge": "0", "net_spin_moment_mu_B": 0, "Fermi levels at which our DFT code's HSE06 has it lowest of the charges that stayed at the defect, in eV over the valence edge of Si where that layer comes nearest, in a gap of 1.13 eV": [0.0, 1.13], "place": "0.7 Å into the amorphous SiO₂ from interface 4", "new_bonds_angstrom": {"Si7–O288": 1.63, "O288–H289": 0.96}, "atoms_with_a_hole": [{"atom": "O288", "which": "added", "place": "0.9 Å into the amorphous SiO₂ from interface 4", "bonds_angstrom": {"H289": 0.959, "Si7": 1.628}, "bond_angles_degrees": [123], "iao_charge": -0.83, "O 1s shift, eV": {"HSE06": -0.53, "r²SCAN": -0.53, "PBEsol": -0.55}, "parts_of_PBEsol's_shift_eV": {"initial_state": -0.32, "final_state": -0.23}}, {"atom": "Si7", "which": "bonded to the added O", "place": "0.4 Å into the Si from interface 4", "bonds_angstrom": {"O288": 1.628, "O110": 1.649, "Si16": 2.363, "Si15": 2.375}, "iao_charge": 1.09, "Si 2p shift, eV": {"HSE06": 1.6, "r²SCAN": 1.64, "PBEsol": 1.44}, "parts_of_PBEsol's_shift_eV": {"initial_state": 0.73, "final_state": 0.71}, "change_eV": {"HSE06": 0.46, "r²SCAN": 0.46, "PBEsol": 0.42}, "parts_of_PBEsol's_change_eV": {"initial_state": 0.3, "final_state": 0.12}}, {"atom": "O254", "which": "3.8 Å from the defect's centre", "place": "2.0 Å into the amorphous SiO₂ from interface 3", "bonds_angstrom": {"Si162": 1.632, "Si183": 1.644}, "bond_angles_degrees": [142], "iao_charge": -0.92, "O 1s shift, eV": {"HSE06": 0.01, "r²SCAN": 0.0, "PBEsol": 0.02}, "parts_of_PBEsol's_shift_eV": {"initial_state": 0.04, "final_state": -0.02}, "change_eV": {"HSE06": 0.09, "r²SCAN": 0.09, "PBEsol": 0.09}, "parts_of_PBEsol's_change_eV": {"initial_state": 0.13, "final_state": -0.04}}], "near_atoms_angstrom": {"O288": [0.41, -0.01, -0.21], "H289": [0.0, 0.52, -0.9], "Si7": [-0.4, -0.51, 1.11], "O110": [-1.53, -1.64, 0.68], "Si15": [-1.53, 1.21, 2.3], "Si16": [1.18, -1.61, 2.48], "O143": [0.76, 2.46, -2.29], "O118": [2.46, 2.59, -0.18], "O254": [-1.08, 1.13, -3.44], "O116": [3.09, -2.44, -0.04], "Si2": [-2.54, -2.76, 1.31], "Si223": [1.64, 3.42, -1.31], "Si6": [2.41, -3.15, 1.25], "Si183": [-0.12, 2.44, -3.67], "Si23": [-0.12, 2.48, 3.74], "O195": [-1.82, -1.56, -3.8], "O115": [0.64, 4.46, -0.53], "Si24": [2.6, -0.24, 3.77], "Si162": [-1.97, 0.02, -4.23], "Si20": [-2.76, -0.13, 3.88], "Si21": [-0.11, -3.06, 3.82]}, "PBEsol's initial-state changes of the near atoms' lines, with no hole, eV": {"Si7 2p": 0.3, "O110 1s": -0.02, "Si15 2p": -0.06, "Si16 2p": -0.06, "O143 1s": 0.13, "O118 1s": -0.04, "O254 1s": 0.13, "O116 1s": -0.06, "Si2 2p": -0.01, "Si223 2p": 0.03, "Si6 2p": -0.03, "Si183 2p": 0.08, "Si23 2p": -0.02, "O195 1s": 0.02, "O115 1s": 0.01, "Si24 2p": -0.03, "Si162 2p": 0.04, "Si20 2p": -0.01, "Si21 2p": -0.02}}], "agreement_of_the_functionals_on_the_changes": {"margin": 0.1, "all methods": {"on_each_atom's_sign": {"agree": 1, "disagree": 0, "too_close_to_tell": 1}, "on_each_pair's_order": {"agree": 1, "disagree": 0}}, "r²SCAN against HSE06": {"on_each_atom's_sign": {"agree": 1, "disagree": 0, "too_close_to_tell": 1}, "on_each_pair's_order": {"agree": 1, "disagree": 0}, "mean_difference": 0.0, "mean_absolute_difference_as_percent_of_the_mean_size": 0.0, "mean_absolute_difference_in_changes_between_atoms_as_percent_of_their_mean_size": 0.0}, "PBEsol against HSE06": {"on_each_atom's_sign": {"agree": 1, "disagree": 0, "too_close_to_tell": 1}, "on_each_pair's_order": {"agree": 1, "disagree": 0}, "mean_difference": -0.02, "mean_absolute_difference_as_percent_of_the_mean_size": 7.3, "mean_absolute_difference_in_changes_between_atoms_as_percent_of_their_mean_size": 10.8}}, "median minutes for one hole on 32 CPUs, with each functional starting from the last one's orbitals": {"PBEsol": 37.4, "r²SCAN": 13.9, "HSE06": 62.1}, "run_times": ["single points of the ground state in VASP, in PBEsol, then r²SCAN, then HSE06, 2 runs (287 to 288 atoms): 4,834 to 8,296 s each on 32 vCPUs (AMD EPYC, Intel Xeon).", "single points with a core hole in VASP, in PBEsol, then r²SCAN, then HSE06, 21 runs (287 to 288 atoms): 4,598 to 11,647 s each on 32 vCPUs (AMD EPYC, Intel Xeon)."]}